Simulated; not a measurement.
{"formula": "Zn4(P2S6)3", "space_group": "C2/m", "property": "lattice thermal conductivity", "of": {"temperature_K": 600}, "method": {"name": "the phonons' Boltzmann equation with three-phonon, four-phonon and isotope scattering, and wave-like tunnelling between branches, on forces from r²SCAN+rVV10", "program": "The DFT code, phono3py 4.13 and FourPhonon 1.3, with our own scripts for the force constants", "known_error": "Our test against measurement left out runs that failed such a check."}, "notes": ["An element's sites are numbered in the order in which the structure lists them.", "Wavevectors q are in the reciprocal axes of the conventional cell.", "The remaining notes are on the crystal's structure and ground state.", "The gap in r²SCAN+rVV10 is typically 20 to 30% too narrow, by our tests."], "caution": "Some of these results are doubtful; see the notes after them.", "values": {"conductivity_W_per_m_K": null}, "structure": {"cell": {"a": 18.169, "b": 10.608, "c": 6.531, "beta": 95.74}, "sites": [["Zn", "8j", 0.1255, 0.1738, 0.1751], ["P", "4i", 0.0241, 0, 0.8495], ["P", "4i", 0.2805, 0, 0.1228], ["P", "4i", 0.3751, 0, 0.7923], ["S", "4i", 0.0733, 0, 0.3441], ["S", "4i", 0.2583, 0, 0.7954], ["S", "4i", 0.3966, 0, 0.119], ["S", "8j", 0.0804, 0.1621, 0.829], ["S", "8j", 0.0842, 0.3498, 0.3419], ["S", "8j", 0.2474, 0.3383, 0.7469]], "relaxed_in": "r²SCAN+rVV10", "starting_structure": "a measured one from the Crystallography Open Database"}, "ground_state": {"method": "r²SCAN+rVV10", "program": "dft", "energy_above_hull_meV_per_atom": 0, "magnetic_order": "none"}, "notes_on_the_results": {"notes": ["The conductivity isn't settled, since much of the heat would pass by tunnelling between modes, which this method overestimates in a crystal of weakly bound layers, chains or molecules.", "The solution itself came to 0.82 W/(m K), as a mean over directions. That and the figures below may be far off, and count as no values. The force constants were fitted to the forces in 70 randomly displaced supercells, with Born charges found by perturbation theory with r²SCAN.", "By direction, the solution came to 0.80 W/(m K) along a, 1.17 along b and 0.50 along c. The lowest isn't settled, since much of it is tunnelling between modes, which this method overestimates across weakly bound layers or chains.", "The heat capacity is 1.76 MJ/(m³ K). In displacements as large as classical thermal motion's, the cubic forces are 23% of the harmonic ones. The strongest bonds set that figure, which says little of a loosely held atom. Over all the modes, most of which carry little heat, the phonons' widths are on average 4.8% of their frequencies, and would be 2.4% without four-phonon scattering. Four-phonon collisions make 21% of the scattering of those that carry the heat.", "Half of the heat is carried by phonons below 33 cm⁻¹, and nine tenths below 73, in a spectrum that reaches 642 and whose widest gap runs from 454 to 520. Half is carried by free paths of over 19 nm, in modes that hold 0.49% of the heat capacity. Half is carried by phonons that are faster than 2.0 km/s, and half by those that live longer than 6.9 ps. These medians follow whichever modes still carry the heat, so more scattering can raise them.", "By frequency, in steps of 20 cm⁻¹ from zero, the shares of the heat are 21, 55, 11, 4, 2 and 2%, with 5% above 120. By branch, counted from the lowest at each wavevector, the first 6 carry 28, 31, 23, 3, 2 and 2%, and the other 78 together 12%.", "These are the 8 modes with the largest shares of the heat on this mesh of 210 wavevectors, each with its number of equivalent wavevectors, its frequency, speed and lifetime, and their joint share: branch 3 at q = (0, 1/5, 1/7), ×4, 33 cm⁻¹, 4.2 km/s, 7.0 ps, 4.2%; branch 3 at q = (0, 1/5, 0), ×2, 31 cm⁻¹, 4.6 km/s, 8.7 ps, 3.3%; branch 2 at q = (0, 1/5, 0), ×2, 15 cm⁻¹, 2.4 km/s, 26 ps, 2.8%; branch 1 at q = (1/3, 0, 0), ×2, 12 cm⁻¹, 2.0 km/s, 40 ps, 2.7%; branch 3 at q = (1/3, 1/5, 0), ×4, 36 cm⁻¹, 3.7 km/s, 6.1 ps, 2.7%; branch 2 at q = (1/3, 0, 0), ×2, 14 cm⁻¹, 2.3 km/s, 29 ps, 2.6%; branch 1 at q = (1/3, 1/5, 0), ×4, 15 cm⁻¹, 2.0 km/s, 18 ps, 2.3%; branch 3 at q = (0, 0, 1/7), ×2, 24 cm⁻¹, 3.0 km/s, 12 ps, 2.3%. The modes nearest Γ also stand for the longer waves that the mesh misses, so their shares, and those of the lowest frequencies, depend on the mesh. The four-phonon rates are sampled at random, so the lifetime and share of a mode that is scattered mostly that way can be far off.", "It would be 26% higher without four-phonon scattering, the same with one isotope of each element, and 1% lower by relaxation times, which treat every collision as resisting the flow. Tunnelling between modes gives 25% of it, or 0.20 W/(m K), which is left out of the shares of the heat above. Our own correction for the longest sound waves, which phono3py's mesh samples poorly, gives 13% of the conductivity. In grains of 100 nm, whose walls scatter every phonon, it is 0.70 W/(m K), or 85% as much. Of the heat in those grains, tunnelling aside, half is carried below 33 cm⁻¹ and nine tenths below 86, and the lowest three branches carry 78%. Tunnelling isn't calculated again for the mean values without four-phonon scattering, with one isotope of each element and in grains, but is held at 0.20 W/(m K).", "By the fitted force constants, the lowest optical mode at Γ is 56 cm⁻¹, with 87% of its kinetic energy on S (47% on S6 and 23% on S5); and the lowest mode of the waves that double the cell, at q = (0, 0, 1/2), is 17 cm⁻¹, moving the atoms mostly along b, with 56% of its kinetic energy on S (14% on S6 and 13% on S5), 26% on Zn and 18% on P. Under 40 cm⁻¹ the fit can be off by tens of cm⁻¹, and can hide a weak instability.", "At 600 K its phonons are strongly damped. Heat then also shifts their frequencies, which is left out, and can change the value by a third or more.", "A separate calculation of its harmonic spectrum, by frozen waves, found no imaginary mode at its own wavevectors."]}, "run_times": {"this_property": ["Drawing of randomly displaced supercells: 2 s on 4 vCPUs (AMD EPYC).", "r²SCAN+rVV10 single point, 49 runs: from 27 s (112 atoms, 3 k-points) to 4.5 min (140 atoms, 2 k-points) on 4 vCPUs, summing to 50 min.", "r²SCAN+rVV10 single point, 20 runs: from 14 s (112 atoms, 2 k-points) to 67 s (140 atoms, 12 k-points) on 16 vCPUs, summing to 9.0 min.", "r²SCAN+rVV10 single point, 5 runs (140 atoms): from 3 s (4 k-points) to 4 s (12 k-points) on one H100 GPU, summing to 17 s.", "r²SCAN DFPT permittivity and Born charges with their ground state (28 atoms, 30 k-points, further k-points of its own for the field's response): 62 s on 16 vCPUs (AMD EPYC).", "phono3py and FourPhonon, phonon Boltzmann transport with three-phonon scattering and randomly sampled four-phonon processes, after a fit of force constants to given forces (28 atoms, 210 three-phonon q-points): 8.7 min on 16 vCPUs (AMD EPYC).", "Together these used 8.4 vCPU-hours and 17 s of an H100."]}}